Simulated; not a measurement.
{"material": "amorphous Ge₃₈S₆₂", "nominal_atomic_percent": {"Ge": 38.0, "S": 62.0}, "how_its_cells_were_made": "A learned potential (a NEP) cooled 6 melts of about 100 atoms (starting temperature 1200 K) at 0.7 K/ps, under 0.3 GPa, and another, PET-MAD, annealed them. VASP, in r²SCAN+rVV10 without spin, then relaxed each glass's atoms and volume at 0 K. The melts were cooled under a load, which was chosen to bring six trial glasses near their measured densities. So fast a quench leaves more disorder than a real glass has, and the composition may really crystallise or unmix.", "cell": "Number 1 of 6. One cell's values scatter about the glass's.", "atoms_in_the_cell": {"Ge": 38, "S": 62}, "structure": {"method": "A learned potential's quench, last relaxed in r²SCAN+rVV10 by our DFT code.", "cubic_cell_side_angstrom": 13.872, "positions_angstrom": {"Ge": [[0.53, 9.7, 0.43], [7.64, 5.64, 11.45], [1.59, 12.13, 9.59], [8.59, 8.46, 9.2], [10.97, 8.74, 0.26], [8.89, 2.55, 10.12], [6.0, 5.01, 0.27], [4.2, 5.14, 6.14], [8.86, 3.74, 2.09], [13.19, 0.2, 6.37], [8.46, 9.84, 1.61], [6.98, 2.96, 7.23], [4.26, 5.41, 10.64], [11.24, 1.93, 1.59], [11.4, 5.54, 1.84], [7.82, 10.39, 6.25], [3.22, 13.04, 12.38], [13.38, 7.4, 6.32], [0.28, 5.57, 9.08], [10.28, 1.92, 6.99], [10.79, 12.54, 6.06], [5.12, 10.07, 2.28], [0.07, 1.41, 13.52], [4.3, 0.11, 1.25], [2.38, 3.86, 11.44], [1.77, 13.75, 6.73], [2.29, 6.61, 13.56], [6.36, 11.99, 3.25], [5.32, 8.21, 5.25], [12.13, 9.61, 3.85], [2.89, 6.98, 7.1], [0.87, 6.55, 2.96], [3.9, 1.74, 5.98], [2.41, 1.61, 12.71], [13.16, 12.69, 11.39], [2.42, 11.34, 0.19], [10.7, 0.69, 12.43], [11.52, 7.85, 9.03]], "S": [[10.46, 3.7, 0.41], [5.6, 4.61, 7.81], [5.27, 13.21, 13.28], [6.9, 3.1, 1.49], [1.14, 4.74, 13.12], [7.11, 1.73, 9.06], [3.93, 9.51, 4.08], [9.21, 5.77, 2.8], [2.97, 3.58, 5.16], [5.19, 6.14, 4.42], [13.36, 5.29, 7.01], [0.88, 3.55, 9.72], [10.37, 9.16, 10.42], [9.15, 0.14, 6.2], [9.24, 4.74, 10.18], [11.45, 6.73, 13.61], [0.25, 8.84, 2.51], [2.87, 6.65, 1.83], [10.97, 12.75, 11.17], [6.92, 7.49, 10.3], [2.92, 0.1, 4.84], [7.53, 8.43, 5.26], [1.96, 7.08, 9.11], [13.45, 2.02, 1.77], [10.02, 10.5, 5.74], [3.67, 12.19, 10.37], [1.54, 7.81, 5.45], [12.53, 6.37, 10.36], [12.1, 12.8, 7.84], [0.82, 8.13, 12.8], [10.79, 1.93, 9.15], [11.91, 7.42, 4.71], [12.37, 13.03, 4.53], [13.02, 8.98, 7.83], [12.35, 10.47, 13.87], [9.1, 9.75, 13.37], [2.65, 12.63, 2.0], [0.52, 0.18, 10.06], [13.7, 13.05, 13.53], [9.77, 7.24, 7.75], [8.96, 3.65, 6.44], [8.44, 11.87, 2.45], [12.36, 2.28, 6.21], [10.49, 0.06, 0.67], [6.7, 8.53, 1.9], [3.03, 1.25, 7.98], [6.01, 4.1, 11.74], [5.81, 0.26, 2.88], [6.41, 11.96, 5.53], [1.85, 11.63, 7.44], [12.38, 2.14, 12.06], [10.28, 8.72, 2.45], [4.13, 9.85, 0.31], [10.02, 2.25, 3.39], [8.04, 6.1, 13.53], [7.5, 10.31, 8.45], [4.55, 8.45, 7.33], [4.08, 6.98, 12.33], [0.19, 10.78, 10.7], [6.09, 1.7, 5.63], [3.48, 2.14, 0.8], [8.68, 1.54, 12.08]]}}, "density": {"method": "The volume that VASP's r²SCAN+rVV10 gave after the learned potential's quench.", "known_error": "It was about 4% under the measured density in 32 chalcogenide glasses and films.", "g_per_cm3": 2.95}, "thermal_conductivity": {"method": "Calculated by the harmonic theory of Allen and Feldman, in r²SCAN+rVV10 without spin, by our plane-wave PAW DFT code. That relaxed the cell's atoms again at its volume, to 0.003 eV/Å, and found its force constants by perturbation theory, at 300 eV and Γ. They were interpolated to 4×4×4 wavevectors, with the long-ranged forces of the Born charges. A mode's diffusivity sums its couplings to the others by the heat flux, and we gave that sum's delta function a Gaussian's standard deviation of 0.6 meV, which is four spacings of the lower half of the modes. The modes have Bose–Einstein statistics, and the structure is frozen at every temperature. Anharmonicity, the long free paths of sound waves, any electrons' heat and a film's interfaces are left out.", "known_error": "It usually reads low, and it failed its check on changes. For about 35 chalcogenide glasses and films at room temperature, it gave a median of about 0.75 of the measured value, and 0.6 to 1.15 for eight in ten. Most bulk selenides read about 0.7, as did Ge₂Sb₂Te₅, the best-measured film, while one laboratory's films and two Te-rich glasses mostly read high. It followed the changes among bulk Ge–Ga–Se glasses, but among like tellurides it did worse than assuming none. Other temperatures are unchecked, and many such glasses soften or crystallise below 600 K.", "at_300_k_w_per_m_k": 0.221, "along_x_y_and_z_at_300_k_w_per_m_k": [0.28, 0.2, 0.184], "by_temperature_w_per_m_k": {"100 K": 0.172, "150 K": 0.196, "200 K": 0.209, "250 K": 0.217, "300 K": 0.221, "400 K": 0.227, "500 K": 0.23, "600 K": 0.231}}, "dielectric_response": {"method": "Perturbation theory in r²SCAN+rVV10 by our DFT code, on one shifted k-point, with the ions' part from the harmonic modes at Γ. One soft mode can dominate that part in a cell.", "known_error": "These weren't checked against measurements, and defect levels in a quenched cell's gap can inflate them. In 99 chalcogenide cells the electronic constant was a median 6% above that of a method in VASP, and the static one 9%.", "electronic_dielectric_constant": 5.3, "static_dielectric_constant": 7.95, "mean_born_charges_e": {"Ge": 2.35, "S": -1.44}}, "run_times": ["r²SCAN+rVV10 relaxation, perturbation theory with a field and Allen–Feldman sums in our DFT code (100 atoms): 558 s on 16 vCPUs (AMD EPYC)."]}